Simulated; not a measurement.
{"formula": "CrBO3", "space_group": "R-3c", "property": "effective masses", "method": {"name": "r²SCAN+U without spin–orbit coupling or phonons, as the bare bands' conductivity masses, averaged over each edge's carriers at 300 K", "program": "The DFT code and BoltzTraP2 26.3.1", "known_error": "We have no test on magnets, whose masses depend strongly on the functional and the U."}, "notes": ["A carrier's mass is the harmonic mean over directions.", "The distance to the next band is the least at one k-point, among the states within 0.1 eV of the edge.", "A density-of-states mass is that of one band with both spins which would hold as many carriers.", "The moments are held in their order, which a real crystal may have lost at 300 K. Another order, even of nearly the same energy, can halve or double a heavy mass.", "These masses can depend strongly on the U, and with the same U two codes differed by a quarter in one of our tests. Real carriers in such a crystal may hop as small polarons, which are left out.", "Coordinates of k are in the reciprocal axes of the conventional cell.", "The remaining notes are on the crystal's structure and ground state.", "In our tests on oxides, the gap in r²SCAN with a U missed measured ones by 0.5 eV on average, and was about as often too wide as too narrow.", "r²SCAN+U can choose the wrong magnetic order, or give one to a crystal that really has none."], "caution": "The crystal's structure or ground state is in some doubt; see the notes after the results.", "structure": {"cell": {"a": 4.585, "c": 14.306}, "sites": [["Cr", "6b", 0, 0, 0], ["B", "6a", 0, 0, 0.25], ["O", "18e", 0.3, 0, 0.25]], "relaxed_in": "r²SCAN+U (U = 1 eV on Cr)", "starting_structure": "a measured one from the Crystallography Open Database"}, "values": {"electron_mass_mₑ": 2.2, "electron_masses_by_direction_mₑ": {"in the ab plane": 2.1, "along c": 2.2}, "electron_density_of_states_mass_mₑ": 3.2, "effective_density_of_conduction_states_at_300_K_per_cm3": 1.4e+20, "conduction_bottom_at": "zone-boundary point k = (0, 0.5, 1)", "distance_to_the_next_conduction_band_of_its_spin_eV": 0.35, "distance_to_the_conduction_bottom_of_the_other_spin_eV": 0.66, "hole_mass_mₑ": 2.4, "hole_masses_by_direction_mₑ": {"in the ab plane": 3.5, "along c": 1.5}, "hole_density_of_states_mass_mₑ": 4.9, "effective_density_of_valence_states_at_300_K_per_cm3": 2.7e+20, "valence_top_at": "near k = (0.23, 0.39, 1)", "distance_to_the_next_valence_band_of_its_spin_eV": 0.06, "distance_to_the_valence_top_of_the_other_spin_eV": 1.11}, "ground_state": {"method": "r²SCAN+U", "program": "dft", "energy_above_hull_meV_per_atom": 0, "magnetic_order": "ferromagnetic", "kind_of_order_is_decided_in_this_method": false}, "notes_on_the_results": {"notes": ["The remaining notes are on the crystal's structure and ground state.", "The magnetic order is undecided, since the lowest states are too close to rank with confidence.", "The gap depends on the order: in r²SCAN+U and on the same k-points, another state, with opposed spins and no net moment, has a gap that is 0.26 eV wider."]}, "run_times": {"this_property": ["r²SCAN+U single point with band energies, 5 runs (10 atoms, 448 k-points, spin-polarised): from 8 s (bands at 281 k-points) to 16 s (bands at 320 k-points) on 16 vCPUs, summing to 55 s.", "r²SCAN+U single point with band energies, 2 runs (10 atoms, 448 k-points, spin-polarised): 17 s (bands at 1 k-point) and 22 s (bands at 66 k-points) on 4 vCPUs (AMD EPYC).", "BoltzTraP2, band interpolation and Boltzmann transport (10 atoms, 4 bands, 641 irreducible k-points): 38 s on 4 vCPUs (AMD EPYC).", "Together these used 20 vCPU-minutes."]}}